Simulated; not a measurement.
{"formula": "Ni6SbAs", "space_group": "P4/mmm", "property": "band gap", "method": {"name": "HSE06, without phonons or spin–orbit coupling", "program": "dft", "known_error": "In our tests HSE06 closed several narrow gaps, of up to 0.3 eV, and an optical one of 0.75 eV. A zero can also be false where the real crystal has a lower symmetry."}, "notes": ["The run keeps the crystal's symmetry, so it could miss a gap that needs orbitals or charges to order."], "caution": "Some of these results are doubtful; see the notes after them.", "values": {"band_gap_eV": 0.0, "sizes_of_the_largest_moments_within_atomic_spheres_μB": {"Ni": 0.86, "As": 0.12}}, "structure": {"cell": {"a": 3.639, "c": 7.213}, "sites": [["Ni", "1a", 0, 0, 0], ["Ni", "1b", 0, 0, 0.5], ["Ni", "4i", 0, 0.5, 0.2618], ["Sb", "1c", 0.5, 0.5, 0], ["As", "1d", 0.5, 0.5, 0.5]], "relaxed_in": "r²SCAN", "starting_structure": "a calculated one from the Alexandria database"}, "ground_state": {"method": "r²SCAN", "program": "dft", "energy_above_hull_meV_per_atom": 68, "band_gap_eV": 0.0, "band_gap_with_spin_orbit_eV": 0.0, "magnetic_order": "ferromagnetic", "kind_of_order_is_decided_in_this_method": false}, "notes_on_the_results": {"notes": ["Neither spin has a gap at the Fermi level in HSE06.", "HSE06's run for the gap ends with other moments than the ground state's: the net moment per formula unit goes from 1.04 to 4.02 μB.", "The remaining notes are on the crystal's structure and ground state.", "The magnetic order is undecided, since the lowest states are too close to rank with confidence. DFT often gives a metal weak moments that the real one lacks, so this one's may not be real."]}, "run_times": {"this_property": ["HSE06 single point with band energies (8 atoms, 144 k-points, bands at 7 k-points, spin-polarised): 55 s on 16 vCPUs (Intel Xeon)."]}}